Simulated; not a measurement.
{"formula": "Cs6Au2ICl3", "space_group": "C2/m", "property": "Mössbauer parameters", "of": {"nucleus": "197Au"}, "method": {"name": "r²SCAN+rVV10", "program": "dft", "known_error": "Those of linear gold(I) were 11 to 38% too small, and those of square-planar gold(III) up to 1.9 mm/s off, most of all where the measured one is near zero."}, "notes": ["Spin–orbit coupling is left out, which can move the gradients at and beside Au and I. In our tests it moved some heavy elements' by next to nothing, and Bi's in Bi₂Se₃ by over half.", "The line was fitted to shifts from −1.47 to +2.45 mm/s, so one outside that range may be further off.", "The remaining notes are on the crystal's structure and ground state.", "In our tests on compounds of Rh, Ir, Pd, Pt or Au with oxygen or a halogen, the gap in r²SCAN+rVV10 was typically 30 to 50% narrower than HSE06's, which may itself be too wide."], "structure": {"cell": {"a": 22.015, "b": 5.022, "c": 10.119, "beta": 104.01}, "sites": [["Cs", "4i", 0.1639, 0, 0.5902], ["Cs", "4i", 0.1746, 0, 0.0805], ["Cs", "4i", 0.4987, 0, 0.2711], ["Au", "4i", 0.3319, 0, 0.6642], ["I", "2a", 0, 0, 0], ["Cl", "2c", 0, 0, 0.5], ["Cl", "4i", 0.3356, 0, 0.1681]], "relaxed_in": "r²SCAN+rVV10", "starting_structure": "a calculated one from the Alexandria database"}, "values": {"sites": {"Au": {"isomer_shift_mm_per_s": null, "quadrupole_splitting_mm_per_s": 0.19, "Vzz_1e21_V_per_m2": 1.73, "asymmetry": 0.37, "Vzz_axis": "at 51° to its shortest bond (to Cs)"}}}, "ground_state": {"method": "r²SCAN+rVV10", "program": "dft", "energy_above_hull_meV_per_atom": 72, "magnetic_order": "none"}, "notes_on_the_results": {"notes": ["The parameters are for atoms at rest. Velocities are for the γ ray of 77.3 keV. The splitting has the sign of eQVzz, for the ground level's tabulated quadrupole moment Q of +547 mb (Stone, IAEA, INDC(NDS)-0833, 2021).", "At Au the isomer shift comes out as +8.62 mm/s.", "By Löwdin's projections in the DFT code, Au's d orbitals hold 9.84 electrons, and dxy + dx²−y² − (dxz + dyz)/2 − dz² is +0.01, with z along the axis of Vzz. These counts move charge from anions to cations, so they compare only between sites with like neighbours, and to about 0.03 electron. A positive imbalance makes Vzz more positive, but uneven p orbitals, which aren't counted, often outweigh it.", "The isomer shift is against a source in Pt, from the density at the nucleus by a straight line that is fitted to the measured shifts of 12 sites. It misses those by nearly a fifth of their range, so the shift isn't given as a value."]}, "run_times": {"this_property": ["r²SCAN+rVV10 single point with electric field gradients (12 atoms, 80 k-points): 45 s on 4 vCPUs (Intel Xeon).", "r²SCAN+rVV10 single point (12 atoms, 80 k-points): 27 s on 16 vCPUs (Intel Xeon).", "Together these used 10 vCPU-minutes."]}}